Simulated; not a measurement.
{"formula": "MnGe2F6", "space_group": "C2/c", "property": "surface energy and band edges", "of": {"face": "(1 1 0)", "termination": "Ge (out of GeF), with F (out of GeF) at 0.36 Å and F at 1.24 Å beneath it as cut"}, "method": {"name": "r²SCAN+U (U = 1.7 eV on Mn) on a slab", "program": "dft"}, "notes": ["The cut isn't flat, but goes round some atoms.", "The cut breaks 5.1 Ge–F (2.16 Å) bonds per nm², for the two new faces together.", "With a U, the d or f electrons at a face may have several states, and no other was sought.", "The slab is bare and stoichiometric. A learned potential (PET-OMat) chose its cut and starting positions, from which r²SCAN+U relaxed it.", "The remaining notes are on the crystal's structure and ground state.", "In our tests on five chlorides and bromides, the gap in r²SCAN with a U was up to 1.5 eV too narrow. We have tested no fluoride, whose gap may be several eV too narrow.", "r²SCAN+U can choose the wrong magnetic order, or give one to a crystal that really has none."], "caution": "Some of these results are doubtful; see the notes after them.", "structure": {"cell": {"a": 9.235, "b": 10.943, "c": 5.589, "beta": 107.5}, "sites": [["Mn", "4e", 0, 0.0833, 0.25], ["Ge", "8f", 0.1529, 0.3759, 0.138], ["F", "8f", 0.1189, 0.3574, 0.4438], ["F", "8f", 0.1249, 0.0662, 0.6338], ["F", "8f", 0.1455, 0.2032, 0.1234]], "relaxed_in": "r²SCAN+U (U = 1.7 eV on Mn)", "starting_structure": "a calculated one from the Alexandria database", "slab": {"atoms": 36, "thickness_A": 13.7, "surface_cell": {"a": 5.59, "b": 7.16, "gamma": 78.8}}}, "values": {"surface_energy_J_per_m2": null, "ionisation_energy_eV": null, "electron_affinity_eV": null}, "ground_state": {"method": "r²SCAN+U", "program": "dft", "energy_above_hull_meV_per_atom": 120, "magnetic_order": "ferromagnetic", "kind_of_order_is_decided_in_this_method": false}, "notes_on_the_results": {"notes": ["More than 3.5 Å below the face, neighbouring atoms move 1.4 Å against each other as the slab relaxes, so it may no longer be a piece of this crystal. The relaxed slab lies lower in energy than the crystal. So its figures are unreliable, and none is given as a value.", "The remaining notes are on the crystal's structure and ground state.", "Another structure of this formula, one built by analogy with a form of MnGe₂O₆, in space group P2_1/c, lies 70 meV per atom below the crystal.", "The magnetic order is undecided, since the lowest states are too close to rank with confidence.", "The gap depends on the order: in r²SCAN+U and on the same k-points, another state, with opposed spins and no net moment, has a gap that is 0.18 eV wider."], "on_the_method": {"known_error": "None applies, since it gives no value."}}, "run_times": {"this_property": ["The learned potential PET-OMat, first guess at the structure, which DFT may not use (18 atoms): 13 s on 4 vCPUs (AMD EPYC).", "The learned potential PET-OMat, screening and relaxations of candidate slabs, 3 runs (at most 96 atoms): from 84 s (1 face) to 7.2 min (15 faces) on 16 vCPUs (AMD EPYC), summing to 10 min.", "r²SCAN+U relaxation in a fixed cell, 4 runs (spin-polarised, cell with vacuum): from 52 s (36 atoms, 9 k-points, 10 steps) to 6.5 min (36 atoms, 9 k-points, 15 steps) on 16 vCPUs (Intel Xeon), summing to 13 min.", "r²SCAN+U single point, 5 runs (spin-polarised, cell with vacuum): from 21 s (36 atoms, 4 k-points) to 60 s (36 atoms, 9 k-points) on 16 vCPUs, summing to 3.4 min.", "r²SCAN+U single point, 3 runs (18 atoms, spin-polarised): from 21 s (45 k-points) to 35 s (54 k-points) on 4 vCPUs (Intel Xeon), summing to 82 s.", "r²SCAN+U single point with band energies (54 atoms, 9 k-points, bands at 20 k-points, spin-polarised, cell with vacuum): 70 s on 16 vCPUs (Intel Xeon).", "r²SCAN+U single point with band energies, 2 runs (18 atoms, 24 k-points, bands at 1 k-point, spin-polarised): 15 to 23 s each on 4 vCPUs (Intel Xeon).", "HSE06 single point with band energies (18 atoms, 24 k-points, bands at 2 k-points, spin-polarised): 35 s on 16 vCPUs (Intel Xeon).", "HSE06 single point (36 atoms, 4 k-points, spin-polarised, cell with vacuum): 65 s on 16 vCPUs (Intel Xeon).", "Together these used 7.9 vCPU-hours.", "These runs were for 3 cuts of its faces together."]}}